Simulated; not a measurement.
{"formula": "ZnSiN2", "space_group": "Pna2_1", "property": "the gap and the moments in HISS, a hybrid with two range separations", "method": {"name": "a middle-range hybrid, starting from the crystal as relaxed in r²SCAN", "program": "dft", "run_in": "HISS", "in_general": "HISS has exact exchange only at middle range (Lucero et al., 2012). Spin–orbit coupling and zero-point motion are left out. Allowing for those, in our tests it usually beat HSE06 in main-group semiconductors above 1.5 eV (tetrahedral ones mostly within 0.3), copper and silver halides, and wide-gap ionic crystals, though there it stays too narrow. Narrower gaps were too wide, and transition-metal oxides' by up to 3 eV. The DFT code gives the levels and the moments, and our own scripts find the band edges among them.", "caveats": ["The authors of HISS fitted its three parameters partly to the band gaps of a small set of solids, and this crystal may have been among them."]}, "notes": ["The DFT code calculated the crystal as relaxed in r²SCAN, with no atom moved, in HISS, which has exact exchange only at middle range, on PBE: at most 36%, where two electrons are 0.8 Å apart, and none where they meet or are far apart."], "structure": {"cell": {"a": 5.235, "b": 6.254, "c": 5.022}, "sites": [["Zn", "4a", 0.0836, 0.1245, 0], ["Si", "4a", 0.0727, 0.6251, 0.001], ["N", "4a", 0.0555, 0.5988, 0.3469], ["N", "4a", 0.1077, 0.1519, 0.4055]], "relaxed_in": "r²SCAN", "starting_structure": "a calculated one from the Materials Project"}, "values": {"band_gap_by_HISS_in_eV": 5.79, "excess_of_the_least_direct_gap_over_the_band_gap_by_HISS_in_eV": 0.3}, "notes_on_the_results": {"notes": ["Band gap (HISS): 5.79 eV, indirect, from the zone-boundary point k = (0, 0.5, 0.5) to Γ. The least direct gap is 6.10 eV, at Γ. r²SCAN's own gap is 3.87 eV, and its least direct gap is 4.15 eV. Here k is in the reciprocal axes of the conventional cell."]}, "run_times": {"this_calculation": ["HISS single point with band energies (16 atoms, 36 k-points, bands at 8 k-points): 50 s on 16 vCPUs (AMD EPYC)."]}}